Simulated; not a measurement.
{"formula": "Sr2CuAg", "space_group": "Amm2", "property": "electric field gradients and quadrupole couplings", "method": {"name": "r²SCAN", "program": "dft", "known_error": "In our tests on 74 crystals, 83 quadrupole couplings of various elements lay typically 10% from the measured ones, and within 25% four times in five, though small ones can be far off."}, "notes": ["The gradients are for atoms at rest. Vzz is the tensor's principal value of largest size. A coupling is the size of eQVzz/h, for the isotope's tabulated quadrupole moment Q (Stone, IAEA, INDC(NDS)-0833, 2021). A site's number counts its element's sites in the structure's order."], "caution": "Some of these results are doubtful; see the notes after them.", "structure": {"cell": {"a": 4.584, "b": 4.464, "c": 11.725}, "sites": [["Sr", "2a", 0, 0, 0], ["Sr", "2b", 0.5, 0, 0.2802], ["Cu", "2a", 0, 0, 0.7001], ["Ag", "2b", 0.5, 0, 0.5797]], "relaxed_in": "r²SCAN", "starting_structure": "a calculated one from the Alexandria database"}, "values": {"sites": {"Sr1": {"Vzz_1e21_V_per_m2": 2.01, "asymmetry": 0.78, "isotope": "87Sr", "quadrupole_coupling_size_MHz": 14.8, "highest_NQR_line_MHz": 2.34}, "Sr2": {"Vzz_1e21_V_per_m2": -1.43, "asymmetry": 0.68, "isotope": "87Sr", "quadrupole_coupling_size_MHz": 10.6, "highest_NQR_line_MHz": 1.69}, "Cu": {"Vzz_1e21_V_per_m2": 2.69, "asymmetry": 0.95, "Vzz_axis": "along b", "isotope": "63Cu", "quadrupole_coupling_size_MHz": 14.3, "highest_NQR_line_MHz": 8.15}, "Ag": {"Vzz_1e21_V_per_m2": 6.01, "asymmetry": 0.83}}}, "ground_state": {"method": "r²SCAN", "program": "dft", "energy_above_hull_meV_per_atom": 36, "magnetic_order": "none"}, "notes_on_the_results": {"notes": ["By Löwdin's projections, Cu's d orbitals hold 9.80 electrons, and dxy + dx²−y² − (dxz + dyz)/2 − dz² is 0.00, with z along the axis of Vzz. These counts move charge from anions to cations, so they compare only between sites with like neighbours, and to about 0.03 electron. A positive imbalance makes Vzz more positive, but uneven p orbitals, which aren't counted, often outweigh it.", "At Sr1, Sr2 and Ag, a coarser mesh of k-points may change the gradient by up to a quarter, or by 0.04 × 10²¹ V/m² where it is small.", "Where the asymmetry is near 1, Vzz's sign and axis say little."]}, "run_times": {"this_property": ["r²SCAN single point with electric field gradients, 2 runs (4 atoms): 21 s (3,234 k-points) and 49 s (8,712 k-points) on 16 vCPUs (AMD EPYC).", "r²SCAN single point (4 atoms, 1,920 k-points): 54 s on 4 vCPUs (AMD EPYC).", "Together these used 22 vCPU-minutes."]}}